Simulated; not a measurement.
{"formula": "MgFe2F6", "space_group": "Pnnm", "property": "lattice thermal conductivity", "of": {"temperature_K": 300}, "method": {"name": "harmonic phonons by finite displacements in r²SCAN+U", "program": "Our DFT code for the forces and phonopy 4.13 for the interpolation, with our own scripts for the force constants and sums", "known_error": "In our tests of r²SCAN, 11 of 136 crystals with a measured structure had an imaginary mode, and in 7 crystals whose lowest mode was at 20i to 73i cm⁻¹, VASP's lay within 9 cm⁻¹ of it."}, "notes": ["The remaining notes are on the crystal's structure and ground state.", "In our tests on five chlorides and bromides, the gap in r²SCAN with a U was up to 1.5 eV too narrow. We have tested no fluoride, whose gap may be several eV too narrow.", "r²SCAN+U can choose the wrong magnetic order, or give one to a crystal that really has none."], "caution": "Some of these results are doubtful; see the notes after them.", "structure": {"cell": {"a": 4.854, "b": 5.401, "c": 8.574}, "sites": [["Mg", "2a", 0, 0, 0], ["Fe", "4f", 0, 0.5, 0.1882], ["F", "4g", 0.1958, 0.32, 0], ["F", "8h", 0.2223, 0.8417, 0.168]], "relaxed_in": "r²SCAN+U (U = 2.5 eV on Fe)", "starting_structure": "a calculated one from the Alexandria database"}, "values": {"conductivity_W_per_m_K": null}, "ground_state": {"method": "r²SCAN+U", "program": "our DFT code", "energy_above_hull_meV_per_atom": 55, "magnetic_order": "antiferromagnetic"}, "notes_on_the_results": {"notes": ["No conductivity was calculated, since the Boltzmann equation needs every phonon to be real.", "There are imaginary modes at 6 of the 8 wavevectors that were calculated. The lowest calculated mode is 208i cm⁻¹ at Γ. It has 96% of its kinetic energy on F. F moves furthest. So the crystal would distort at 0 K, unless zero-point motion prevents it. Heat can make such a structure stable, which harmonic phonons can't show."]}, "run_times": {"this_property": ["Our DFT code, r²SCAN+U single point, 74 runs (spin-polarised): from 14 s (18 atoms, 96 k-points) to 5.4 min (36 atoms, 48 k-points) on 16 vCPUs, summing to 92 min.", "Our DFT code, PBEsol+U single point, 4 runs (18 atoms, spin-polarised): from 13 s (24 k-points, light settings) to 29 s (48 k-points) on 4 vCPUs (Intel Xeon), summing to 83 s.", "Our DFT code, PBEsol+U single point (18 atoms, 180 k-points, spin-polarised): 13 s on 16 vCPUs (AMD EPYC).", "Our DFT code, PBEsol+U search for the lowest filling of the orbitals, 2 runs (18 atoms, 18 k-points, spin-polarised, light settings): 15 s to 8.7 min each on 4 vCPUs (Intel Xeon).", "Our DFT code, PBEsol+U relaxation (18 atoms, 48 k-points, spin-polarised, 5 steps): 8 s on 16 vCPUs (AMD EPYC).", "Our DFT code, PBEsol+U single point with band energies, 2 runs (18 atoms, 180 k-points, spin-polarised): 14 s (bands at 94 k-points) and 19 s (bands at 20 k-points) on 16 vCPUs.", "Our DFT code, PBEsol+U DFPT permittivity and Born charges with their ground state (18 atoms, 72 k-points, 288-point k-mesh for the field's response in a reduced basis, spin-polarised): 3.0 min on 16 vCPUs (AMD EPYC).", "phonopy, phonon spectrum and thermal properties from given force constants (18 atoms): 4 s on 4 vCPUs (AMD EPYC).", "phonopy, phonon density of states from given force constants (18 atoms): 3 s on 4 vCPUs (AMD EPYC).", "Together these used 26 vCPU-hours."]}}